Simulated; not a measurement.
{"material": "PdTe on N-terminated diamond(001)", "family": "contacts to diamond", "design": {"semiconductor": "diamond", "face": "(001)", "contact": "PdTe", "termination": "N"}, "name": "PdTe on N-terminated diamond(001)", "semiconductor": "diamond", "semiconductor_face": "(001)", "contact": "PdTe", "contact_structure": "relaxed from COD 1538227", "contact_space_group": "P6_3/mmc", "spin": "none, so any magnetic order is left out", "terminating_element": "N", "segregated_element": null, "method": "Periodic cells of alternating semiconductor and contact, each with two interfaces and its own orientation of the contact, which takes the strain. The learned potential PET-MAD chose each cell's endings and arrangement. Our DFT code then relaxed all but the semiconductor's middle in r²SCAN (PAW, 480 eV). A barrier joins r²SCAN's Fermi level to the bulk's HSE06 band edges through the electrostatic potential in that middle, with spin–orbit coupling in the valence edge. It and the interface energy are means of the cell's two interfaces. The interface energy is against the bulk semiconductor and the strained contact, whose strain energy is the learned potential's, at the chemical potentials given, which are in the middle of any range that is left free, and against the pure element for any added atoms. That with no reservoir has each cell at the potentials that favour it least, of those that the two crystals allow. A relaxation has settled once its forces are under 0.12 eV/Å and the next step promises under 0.03 eV, or once they are under 0.35 eV/Å and two steps have gained under 0.03 eV.", "check_against_measurements": {"summary": "This method failed its comparison with measurements on such contacts. Against published hole barriers of 38 contacts on bare or terminated diamond, it was 0.62 eV off (root mean square), and 0.31 eV too high on average. The difference between two contacts or terminations was 0.66 eV off, which ties with the 0.67 eV of predicting none. Compounds and interface energies are unchecked. That comparison came before terminated faces were made to keep their order, and a rerun of most of those cases was no better. The calculated gap is 5.30 eV, against a measured 5.47 (as quoted by Baumann and Nemanich, Journal of Applied Physics 83, 2072, 1998). So these values are this method's, and aren't known to be a real contact's.", "properties": {}}, "notes": ["with one cell, the barrier is that of the arrangement found, and another search could give a different one", "every interface is clean and at 0 K; the search lets the outer 3 to 4 Å of each crystal mix, which for a reactive metal can take up most or all of the contact, as that may be only 11 Å thick", "the search is short and can miss the lowest arrangement, and the barriers have no image lowering or band bending", "the k-mesh is shifted to leave out the zone's centre, so states at a band's very edge aren't sampled; a negative barrier means that the Fermi level lies in the band, and its size is rough", "VASP supplied the band edges' small steps from the k-mesh to the true extrema, and the spin–orbit shift", "each face has one terminating atom for each of its outer atoms, and the search favoured arrangements that keep that layer on it under the contact"], "electron_barrier_eV": 3.21, "hole_barrier_eV": 2.09, "hse06_band_gap_eV": 5.3, "interface_energy_J_per_m2": 4.61, "interface_energy_with_no_reservoir_J_per_m2": 4.71, "values_are": "means over the cells", "cells_without_a_result": 0, "barrier_standard_error_eV": 0.17, "barrier_standard_error_is": "from the 0.17 eV by which such a contact's cells usually scatter", "chemical_potentials_against_the_elements_eV": {"C": 0.0, "Pd": -0.36, "Te": -0.36}, "cells": [{"contact_face": "(10-11)", "contact_strains_percent": [6.4, -5.5], "area_angstrom2": 57.1, "formula": "C162N18Pd18Te20", "electron_barrier_eV": 3.21, "hole_barrier_eV": 2.09, "interface_energy_J_per_m2": 4.61, "k_mesh": [4, 4, 1], "largest_force_eV_per_angstrom": 0.314, "relaxation_settled": true, "thickest_mixed_layer_angstrom": 0.0, "contact_atoms": 38, "contact_atoms_over_3.6_angstrom_from_the_semiconductors": 32, "structure_from_the_learned_potential": {"lattice_angstrom": [[-7.553, 0.0, 0.0], [-2.518, -7.553, 0.0], [-4.931, -3.274, 34.058]], "species": ["Te", "Te", "Pd", "Pd", "Pd", "Te", "Te", "Pd", "Te", "Te", "N", "N", "N", "N", "N", "N", "N", "N", "N", "C", "C", "C", "C", "C", "C", "C", "C", "C", "C", "C", "C", "C", "C", "C", "C", "C", "C", "C", "C", "C", "C", "C", "C", "C", "C", "C", "C", "C", "C", "C", "C", "C", "C", "C", "C", "C", "C", "C", "C", "C", "C", "C", "C", "C", "C", "C", "C", "C", "C", "C", "C", "C", "C", "C", "C", "C", "C", "C", "C", "C", "C", "C", "C", "C", "C", "C", "C", "C", "C", "C", "C", "C", "C", "C", "C", "C", "C", "C", "C", "C", "C", "C", "C", "C", "C", "C", "C", "C", "C", "C", "C", "C", "C", "C", "C", "C", "C", "C", "C", "C", "C", "C", "C", "C", "C", "C", "C", "C", "C", "C", "C", "C", "C", "C", "C", "C", "C", "C", "C", "C", "C", "C", "C", "C", "C", "C", "C", "C", "C", "C", "C", "C", "C", "C", "C", "C", "C", "C", "C", "C", "C", "C", "C", "C", "C", "C", "C", "C", "C", "C", "C", "C", "C", "C", "C", "C", "C", "C", "C", "C", "C", "N", "N", "N", "N", "N", "N", "N", "N", "N", "Te", "Te", "Pd", "Te", "Te", "Pd", "Pd", "Pd", "Te", "Pd", "Pd", "Te", "Te", "Te", "Pd", "Pd", "Te", "Te", "Pd", "Pd", "Te", "Te", "Pd", "Pd", "Te", "Te", "Pd", "Pd"], "cartesian_positions_angstrom": [[-7.237, -1.299, -13.417], [-1.459, -4.983, -12.963], [-6.455, -5.737, -12.022], [-4.933, -1.958, -12.071], [-0.247, -0.613, -10.96], [-2.406, -2.272, -10.89], [-7.782, -7.431, -10.489], [-8.877, -4.735, -10.197], [-3.698, -5.838, -10.045], [-6.3, -3.943, -9.98], [-6.285, -5.061, -8.074], [-8.809, -5.055, -8.055], [-3.757, -5.023, -8.043], [-3.767, -2.061, -7.898], [-3.781, -0.457, -7.883], [-1.257, -2.064, -7.883], [-1.253, -0.473, -7.877], [-6.301, -0.466, -7.863], [-6.288, -2.056, -7.855], [-2.482, -5.037, -7.244], [-7.571, -5.016, -7.272], [-5.024, -5.041, -7.25], [-2.522, -0.149, -7.077], [-2.514, -2.386, -7.078], [-5.009, -2.38, -7.072], [-7.563, -0.137, -7.06], [-5.031, -0.133, -7.069], [-7.564, -2.378, -7.066], [-2.514, -6.324, -6.293], [-5.054, -6.324, -6.308], [-2.524, -3.751, -6.308], [-5.027, -3.752, -6.314], [-7.547, -6.31, -6.316], [-7.552, -3.743, -6.309], [-2.517, -1.262, -6.083], [-7.551, -1.261, -6.079], [-5.031, -1.263, -6.083], [-3.783, -6.3, -5.391], [-6.29, -3.767, -5.395], [-6.302, -6.308, -5.38], [-3.77, -3.774, -5.38], [-1.264, -3.766, -5.39], [-8.809, -6.301, -5.39], [-6.292, -1.254, -5.252], [-1.255, -1.254, -5.26], [-3.778, -1.261, -5.25], [-6.294, -5.034, -4.482], [-3.772, -5.036, -4.481], [-8.818, -5.036, -4.483], [-6.292, -2.528, -4.438], [-3.776, -7.539, -4.433], [-3.771, -2.53, -4.43], [-1.263, -2.522, -4.436], [-6.299, -7.545, -4.424], [-8.811, -7.54, -4.427], [-2.518, -5.036, -3.561], [-2.518, -2.518, -3.561], [-7.553, -5.036, -3.561], [-7.553, -2.518, -3.561], [-7.553, 0.0, -3.561], [-5.036, -5.036, -3.561], [-5.036, -2.518, -3.561], [-5.036, 0.0, -3.561], [-2.518, 0.0, -3.561], [-2.518, -3.777, -2.67], [-2.518, -1.259, -2.67], [-7.553, -3.777, -2.67], [-7.553, -1.259, -2.67], [-2.518, -6.294, -2.67], [-5.036, -3.777, -2.67], [-5.036, -1.259, -2.67], [-7.553, -6.294, -2.67], [-5.036, -6.294, -2.67], [-8.812, -6.294, -1.78], [-1.259, -3.777, -1.78], [-6.294, -6.294, -1.78], [-6.294, -3.777, -1.78], [-6.294, -1.259, -1.78], [-3.777, -6.294, -1.78], [-3.777, -3.777, -1.78], [-3.777, -1.259, -1.78], [-1.259, -1.259, -1.78], [-8.812, -5.036, -0.89], [-1.259, -2.518, -0.89], [-6.294, -5.036, -0.89], [-6.294, -2.518, -0.89], [-6.294, 0.0, -0.89], [-3.777, -5.036, -0.89], [-3.777, -2.518, -0.89], [-3.777, 0.0, -0.89], [-1.259, 0.0, -0.89], [-7.553, -7.553, 0.0], [-7.553, -5.036, 0.0], [-5.036, -7.553, 0.0], [-5.036, -5.036, 0.0], [-5.036, -2.518, 0.0], [-2.518, -7.553, 0.0], [-2.518, -5.036, 0.0], [-2.518, -2.518, 0.0], [-7.553, -2.518, 0.0], [-7.553, -6.294, 0.89], [-7.553, -3.777, 0.89], [-5.036, -6.294, 0.89], [-5.036, -3.777, 0.89], [-5.036, -1.259, 0.89], [-2.518, -6.294, 0.89], [-2.518, -3.777, 0.89], [-2.518, -1.259, 0.89], [-7.553, -1.259, 0.89], [-3.777, -1.259, 1.78], [-6.294, -6.294, 1.78], [-1.259, -1.259, 1.78], [-3.777, -6.294, 1.78], [-3.777, -3.777, 1.78], [-6.294, -1.259, 1.78], [-8.812, -6.294, 1.78], [-8.812, -3.777, 1.78], [-6.294, -3.777, 1.78], [-6.294, -7.553, 2.67], [-6.294, -5.036, 2.67], [-3.777, -7.553, 2.67], [-3.777, -5.036, 2.67], [-3.777, -2.518, 2.67], [-8.812, -7.553, 2.67], [-8.812, -5.036, 2.67], [-1.259, -2.518, 2.67], [-6.294, -2.518, 2.67], [-2.518, -2.518, 3.561], [-2.518, 0.0, 3.561], [-7.553, -2.518, 3.561], [-2.518, -7.553, 3.561], [-2.518, -5.036, 3.561], [-5.036, -2.518, 3.561], [-7.553, -7.553, 3.561], [-7.553, -5.036, 3.561], [-5.036, -5.036, 3.561], [-2.517, -3.795, 4.441], [-2.518, -1.238, 4.434], [-7.556, -3.791, 4.436], [-5.041, -3.797, 4.437], [-7.556, -1.249, 4.433], [-5.036, -1.239, 4.438], [-5.046, -6.294, 4.476], [-7.556, -6.293, 4.479], [-2.522, -6.294, 4.478], [-8.81, -3.798, 5.318], [-3.781, -3.794, 5.317], [-6.3, -3.796, 5.31], [-3.776, -1.243, 5.312], [-6.299, -1.244, 5.311], [-1.257, -1.248, 5.309], [-8.816, -6.298, 5.392], [-3.786, -6.294, 5.388], [-6.299, -6.299, 5.391], [-1.258, -2.519, 6.13], [-6.295, -2.522, 6.125], [-3.776, -2.516, 6.13], [-6.3, -5.023, 6.278], [-3.78, -0.016, 6.282], [-8.814, -5.027, 6.286], [-3.783, -5.026, 6.289], [-6.3, -0.017, 6.283], [-1.258, -0.02, 6.278], [-5.036, -2.521, 6.959], [-2.516, -2.517, 6.96], [-7.553, -2.529, 6.954], [-2.515, -5.01, 7.204], [-5.039, -0.028, 7.197], [-7.558, -5.017, 7.199], [-5.048, -5.011, 7.199], [-7.557, -0.034, 7.202], [-2.518, -0.032, 7.19], [-2.512, -3.635, 7.952], [-5.037, -3.642, 7.947], [-5.029, -1.395, 7.945], [-2.522, -1.398, 7.959], [-7.557, -3.647, 7.95], [-7.558, -1.407, 7.944], [-2.519, -6.298, 8.14], [-5.065, -6.305, 8.139], [-7.54, -6.298, 8.16], [-6.291, -1.737, 8.741], [-3.782, -3.308, 8.748], [-6.294, -3.311, 8.749], [-1.259, -3.316, 8.759], [-3.786, -1.717, 8.765], [-1.255, -1.721, 8.76], [-6.295, -6.276, 8.939], [-3.787, -6.318, 8.933], [-8.816, -6.25, 8.975], [-3.847, -5.498, 10.925], [-8.802, -7.399, 10.867], [-6.224, -6.599, 11.083], [-7.288, -3.91, 11.347], [-2.603, -1.499, 11.766], [-4.765, -3.154, 11.826], [-7.615, -1.821, 12.927], [-8.623, -5.596, 12.892], [-6.072, -6.343, 13.855], [-2.631, -1.216, 14.412], [-3.828, -4.866, 14.232], [-5.314, -2.484, 14.29], [-10.0, -7.226, 14.552], [-8.961, -3.618, 14.706], [-6.25, -4.293, 16.026], [-4.988, -0.374, 15.941], [-2.471, -1.091, 17.161], [-3.688, -4.902, 17.157], [-8.742, -3.529, 17.462], [-10.004, -7.306, 17.467], [-6.236, -2.153, 17.774], [-7.458, -5.964, 17.774], [-4.95, -6.685, 18.997], [-3.681, -2.765, 18.905], [-8.523, -3.43, 20.214], [-10.012, -7.385, 20.374], [-7.301, -5.83, 20.529], [-6.104, -2.188, 20.692]]}, "structure_relaxed_in_r2scan": {"lattice_angstrom": [[-7.553, 0.0, 0.0], [-2.518, -7.553, 0.0], [-4.948, -3.455, 34.168]], "species": ["Te", "Te", "Pd", "Pd", "Pd", "Te", "Te", "Pd", "Te", "Te", "N", "N", "N", "N", "N", "N", "N", "N", "N", "C", "C", "C", "C", "C", "C", "C", "C", "C", "C", "C", "C", "C", "C", "C", "C", "C", "C", "C", "C", "C", "C", "C", "C", "C", "C", "C", "C", "C", "C", "C", "C", "C", "C", "C", "C", "C", "C", "C", "C", "C", "C", "C", "C", "C", "C", "C", "C", "C", "C", "C", "C", "C", "C", "C", "C", "C", "C", "C", "C", "C", "C", "C", "C", "C", "C", "C", "C", "C", "C", "C", "C", "C", "C", "C", "C", "C", "C", "C", "C", "C", "C", "C", "C", "C", "C", "C", "C", "C", "C", "C", "C", "C", "C", "C", "C", "C", "C", "C", "C", "C", "C", "C", "C", "C", "C", "C", "C", "C", "C", "C", "C", "C", "C", "C", "C", "C", "C", "C", "C", "C", "C", "C", "C", "C", "C", "C", "C", "C", "C", "C", "C", "C", "C", "C", "C", "C", "C", "C", "C", "C", "C", "C", "C", "C", "C", "C", "C", "C", "C", "C", "C", "C", "C", "C", "C", "C", "C", "C", "C", "C", "C", "N", "N", "N", "N", "N", "N", "N", "N", "N", "Te", "Te", "Pd", "Te", "Te", "Pd", "Pd", "Pd", "Te", "Pd", "Pd", "Te", "Te", "Te", "Pd", "Pd", "Te", "Te", "Pd", "Pd", "Te", "Te", "Pd", "Pd", "Te", "Te", "Pd", "Pd"], "cartesian_positions_angstrom": [[-6.966, -1.265, -13.563], [-1.529, -4.86, -12.933], [-6.674, -5.754, -12.09], [-4.723, -2.01, -12.226], [-0.392, -0.546, -11.244], [-2.384, -2.252, -10.89], [-7.927, -7.557, -10.659], [-8.876, -4.664, -10.135], [-3.67, -5.787, -10.096], [-6.3, -4.066, -10.026], [-6.296, -5.067, -8.064], [-8.814, -5.059, -8.041], [-3.769, -5.025, -8.042], [-3.786, -2.052, -7.89], [-3.777, -0.451, -7.892], [-1.265, -2.05, -7.884], [-1.263, -0.457, -7.878], [-6.295, -0.458, -7.871], [-6.304, -2.055, -7.878], [-2.5, -5.038, -7.238], [-7.569, -5.024, -7.249], [-5.035, -5.04, -7.243], [-2.521, -0.132, -7.08], [-2.526, -2.39, -7.084], [-5.039, -2.389, -7.08], [-7.557, -0.13, -7.073], [-5.032, -0.125, -7.076], [-7.565, -2.385, -7.074], [-2.516, -6.321, -6.304], [-5.043, -6.322, -6.309], [-2.52, -3.749, -6.307], [-5.031, -3.75, -6.31], [-7.552, -6.314, -6.314], [-7.556, -3.746, -6.304], [-2.519, -1.261, -6.098], [-7.553, -1.259, -6.091], [-5.032, -1.261, -6.098], [-3.775, -6.308, -5.391], [-6.294, -3.764, -5.391], [-6.299, -6.306, -5.389], [-3.773, -3.761, -5.386], [-1.265, -3.765, -5.387], [-8.811, -6.306, -5.391], [-6.292, -1.258, -5.258], [-1.258, -1.264, -5.261], [-3.776, -1.257, -5.261], [-6.293, -5.033, -4.486], [-3.777, -5.037, -4.487], [-8.813, -5.04, -4.484], [-6.291, -2.527, -4.436], [-3.78, -7.546, -4.438], [-3.775, -2.523, -4.435], [-1.262, -2.53, -4.433], [-6.297, -7.541, -4.435], [-8.809, -7.543, -4.434], [-2.518, -5.036, -3.561], [-2.518, -2.518, -3.561], [-7.553, -5.036, -3.561], [-7.553, -2.518, -3.561], [-7.553, 0.0, -3.561], [-5.036, -5.036, -3.561], [-5.036, -2.518, -3.561], [-5.036, 0.0, -3.561], [-2.518, 0.0, -3.561], [-2.518, -3.777, -2.67], [-2.518, -1.259, -2.67], [-7.553, -3.777, -2.67], [-7.553, -1.259, -2.67], [-2.518, -6.294, -2.67], [-5.036, -3.777, -2.67], [-5.036, -1.259, -2.67], [-7.553, -6.294, -2.67], [-5.036, -6.294, -2.67], [-8.812, -6.294, -1.78], [-1.259, -3.777, -1.78], [-6.294, -6.294, -1.78], [-6.294, -3.777, -1.78], [-6.294, -1.259, -1.78], [-3.777, -6.294, -1.78], [-3.777, -3.777, -1.78], [-3.777, -1.259, -1.78], [-1.259, -1.259, -1.78], [-8.812, -5.036, -0.89], [-1.259, -2.518, -0.89], [-6.294, -5.036, -0.89], [-6.294, -2.518, -0.89], [-6.294, 0.0, -0.89], [-3.777, -5.036, -0.89], [-3.777, -2.518, -0.89], [-3.777, 0.0, -0.89], [-1.259, 0.0, -0.89], [-7.553, -7.553, 0.0], [-7.553, -5.036, 0.0], [-5.036, -7.553, 0.0], [-5.036, -5.036, 0.0], [-5.036, -2.518, 0.0], [-2.518, -7.553, 0.0], [-2.518, -5.036, 0.0], [-2.518, -2.518, 0.0], [-7.553, -2.518, 0.0], [-7.553, -6.294, 0.89], [-7.553, -3.777, 0.89], [-5.036, -6.294, 0.89], [-5.036, -3.777, 0.89], [-5.036, -1.259, 0.89], [-2.518, -6.294, 0.89], [-2.518, -3.777, 0.89], [-2.518, -1.259, 0.89], [-7.553, -1.259, 0.89], [-3.777, -1.259, 1.78], [-6.294, -6.294, 1.78], [-1.259, -1.259, 1.78], [-3.777, -6.294, 1.78], [-3.777, -3.777, 1.78], [-6.294, -1.259, 1.78], [-8.812, -6.294, 1.78], [-8.812, -3.777, 1.78], [-6.294, -3.777, 1.78], [-6.294, -7.553, 2.67], [-6.294, -5.036, 2.67], [-3.777, -7.553, 2.67], [-3.777, -5.036, 2.67], [-3.777, -2.518, 2.67], [-8.812, -7.553, 2.67], [-8.812, -5.036, 2.67], [-1.259, -2.518, 2.67], [-6.294, -2.518, 2.67], [-2.518, -2.518, 3.561], [-2.518, 0.0, 3.561], [-7.553, -2.518, 3.561], [-2.518, -7.553, 3.561], [-2.518, -5.036, 3.561], [-5.036, -2.518, 3.561], [-7.553, -7.553, 3.561], [-7.553, -5.036, 3.561], [-5.036, -5.036, 3.561], [-2.521, -3.795, 4.436], [-2.52, -1.24, 4.436], [-7.552, -3.794, 4.435], [-5.037, -3.793, 4.438], [-7.554, -1.244, 4.435], [-5.036, -1.241, 4.439], [-5.037, -6.293, 4.479], [-7.552, -6.294, 4.479], [-2.518, -6.294, 4.476], [-8.812, -3.79, 5.311], [-3.778, -3.794, 5.317], [-6.297, -3.792, 5.317], [-3.776, -1.243, 5.32], [-6.297, -1.242, 5.318], [-1.258, -1.241, 5.316], [-8.813, -6.294, 5.39], [-3.775, -6.298, 5.39], [-6.295, -6.295, 5.394], [-1.255, -2.518, 6.132], [-6.295, -2.517, 6.136], [-3.771, -2.52, 6.135], [-6.298, -5.019, 6.282], [-3.777, -0.016, 6.287], [-8.81, -5.018, 6.278], [-3.778, -5.024, 6.28], [-6.295, -0.012, 6.285], [-1.26, -0.015, 6.286], [-5.034, -2.519, 6.97], [-2.51, -2.511, 6.975], [-7.554, -2.525, 6.977], [-2.513, -5.003, 7.194], [-5.036, -0.03, 7.202], [-7.558, -5.009, 7.197], [-5.038, -5.005, 7.191], [-7.556, -0.029, 7.206], [-2.516, -0.027, 7.2], [-2.51, -3.64, 7.963], [-5.029, -3.647, 7.953], [-5.031, -1.395, 7.959], [-2.514, -1.386, 7.971], [-7.55, -3.654, 7.966], [-7.553, -1.397, 7.965], [-2.521, -6.284, 8.136], [-5.056, -6.287, 8.13], [-7.536, -6.294, 8.141], [-6.288, -1.73, 8.76], [-3.775, -3.31, 8.758], [-6.284, -3.315, 8.751], [-1.252, -3.311, 8.777], [-3.778, -1.72, 8.77], [-1.255, -1.712, 8.784], [-6.293, -6.261, 8.936], [-3.788, -6.303, 8.935], [-8.81, -6.248, 8.954], [-3.886, -5.522, 10.988], [-8.811, -7.241, 10.925], [-6.233, -6.642, 11.035], [-7.175, -3.74, 11.55], [-2.646, -1.495, 11.779], [-4.637, -3.201, 12.121], [-7.845, -1.717, 13.103], [-8.431, -5.54, 12.981], [-6.014, -6.416, 13.834], [-3.013, -1.429, 14.374], [-3.886, -4.878, 14.381], [-5.596, -2.452, 14.442], [-9.923, -7.101, 14.584], [-9.03, -3.633, 14.789], [-6.212, -4.376, 16.216], [-5.099, -0.367, 16.086], [-2.616, -1.118, 17.113], [-3.592, -4.939, 17.149], [-8.754, -3.582, 17.528], [-10.009, -7.355, 17.528], [-6.363, -2.223, 17.903], [-7.347, -6.05, 17.942], [-4.86, -6.79, 18.95], [-3.748, -2.786, 18.839], [-8.481, -3.546, 20.264], [-10.126, -7.639, 20.48], [-6.937, -5.746, 20.685], [-6.078, -2.3, 20.673]]}}], "notes_on_the_results": {"notes": ["the search could add or remove atoms at the chemical potentials given, as if from a reservoir, and the interface energy includes what that gained; had the two crystals been their only source, with pure elements left over, the same cells would give 4.71 J/m², or less if those elements reacted in turn"]}, "run_times": ["structure search with the learned potential PET-MAD (218 atoms): 1,054 s on 16 vCPUs (Intel Xeon).", "r²SCAN relaxation in our DFT code (218 atoms): 1,035 s on 16 vCPUs (Intel Xeon).", "r²SCAN single point in our DFT code (218 atoms): 925 s on 16 vCPUs (Intel Xeon)."]}